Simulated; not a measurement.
{"formula": "Au2AlBi", "space_group": "R-3m", "property": "optical response and colour of a metal", "method": {"name": "r²SCAN", "program": "dft", "known_error": "In our tests on 21 metals, its reflectance near 633 nm missed the measured one by 4 percentage points in the median, but by 19 to 28 in copper, TiN and AuAl₂, and in an earlier test by 38 in VN."}, "notes": ["The spectrum is that of independent particles, without local fields or spin–orbit coupling. The free electrons' damping isn't calculated, but taken as 0.1 eV. The transitions between bands are smeared by 0.1 eV, and their lifetimes, which would smooth peaks and dips, are left out.", "A reflectance is a flat surface's at normal incidence, and the colour is that of its mirror reflection in daylight. They and ε are means over polarisations. The film is free-standing and has that mean ε, and the sunlight is AM1.5G. The sphere is far smaller than the wavelength, and a value for a range is a mean over photon energy.", "r²SCAN puts the filled d bands of Au too high, so any transitions from them begin too low, in a true metal by some tenths of an eV.", "The lowest plasmon is taken as the first energy at which ε₁ rises through zero with an ε₂ under 2, or under 5 if that zero is sharp. The strongest peak of energy loss can lie far higher. Over 8 eV ε₁ often grazes zero, so the plasmon can be many eV wide, and another zero could have counted. Its energy hasn't been tested against measurement."], "structure": {"cell": {"a": 4.247, "c": 16.448}, "sites": [["Au", "6c", 0, 0, 0.2798], ["Al", "3a", 0, 0, 0], ["Bi", "3b", 0, 0, 0.5]], "relaxed_in": "r²SCAN", "starting_structure": "a calculated one from the Alexandria database"}, "values": {"unscreened_plasma_energy_of_free_electrons_eV": 7.47, "least_unscreened_plasma_energy_over_polarisations_eV": 7.06, "polarisation_of_plasmon_and_onset": "along c", "lowest_plasmon_eV": 9.74, "interband_onset_eV": null, "reflectance_percent": {"450 nm": 68, "550 nm": 74, "633 nm": 71, "650 nm": 72}, "permittivity_at_633_nm": {"ε1": -16, "ε2": 24}, "interband_ε2": {"0.5 eV": 29, "0.75 eV": 45, "1 eV": 51, "1.25 eV": 41, "1.5 eV": 31, "2 eV": 23, "3 eV": 13, "5 eV": 4.3}, "plasmonic_quality_−ε1/ε2_at_633_nm": 0.68, "colour_CIELAB": {"L*": 88, "a*": -3, "b*": 3, "C*": 4}, "sunlight_absorbed_by_an_opaque_piece_percent": 26, "daylight_through_a_10_nm_film_percent": 17, "width_of_hyperbolic_range_eV": 0.0, "absorption_of_a_small_sphere_in_water_um2_per_um3": {"400 to 700 nm": 11, "700 to 1350 nm": 3.3}, "mean_interband_ε2_from_800_to_2500_nm": 41}, "ground_state": {"method": "r²SCAN", "program": "dft", "energy_above_hull_meV_per_atom": 107, "magnetic_order": "none"}, "notes_on_the_results": {"notes": ["The free electrons' plasma energy is 7.47 eV (7.1 across c and 8.2 along c). The plasmon is given for light polarised along c, where the crystal conducts best. With the transitions between bands, the lowest plasmon lies at 9.74 eV, where that polarisation's ε₁ rises through zero and ε₂, with the free electrons' part, is 1.3.", "Up to 8 eV, the mean ε₂ of the transitions between bands has a local peak of 53 at 0.9 eV. For light polarised along c, the ε₂ of the transitions between bands is already over 1 at 0.3 eV, the lowest energy that is looked at, so no onset is given. A clear window, in which it stays under 1 just above the plasmon, is looked for only where the plasmon lies under 5 eV.", "At 633 nm, by axis, ε is −7.9 + 27i across c and −33 + 18i along c. Depending on the polarisation, it reflects 64% across c and 85% along c, a contrast of 21 points.", "The absorption of a small sphere of it in water has no strong, clear peak between 0.5 and 5 eV, but rises to 128 μm² per μm³ by 5 eV. The sphere's plasmon needs ε₁ near −3.5 and a small ε₂."]}, "run_times": {"this_property": ["r²SCAN single point with independent-particle optics (4 atoms, 700 k-points, 175-point k-mesh for the optics, 54 bands, k·p interpolation between the k-points): 22 s on 4 vCPUs (AMD EPYC)."]}}